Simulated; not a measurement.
{"formula": "AcFe2RhO6(O2)", "space_group": "P2/m", "property": "altermagnetism and spin splitting", "method": {"name": "r²SCAN+U (U = 2.5 eV on Fe)", "program": "dft", "known_error": "Its classing of a given order agreed with a second analysis for all 137 antiferromagnets in our tests, so it is as sure as the calculated order and structure."}, "notes": ["In the calculated order, spins are opposed in all of the Fe–Fe pairs at 2.94 Å and in all of the Fe–Rh pairs at 3.62 Å. The real crystal's pattern can be another.", "The values leave out spin–orbit coupling.", "The remaining notes are on the crystal's structure and ground state.", "The magnetic orders were compared without spin–orbit coupling, which is strong on Rh, and can change which is lowest.", "r²SCAN+U can choose the wrong magnetic order, or give one to a crystal that really has none."], "caution": "The crystal's structure or ground state is in some doubt; see the notes after the results.", "structure": {"cell": {"a": 4.553, "b": 7.01, "c": 5.168, "beta": 104.2}, "sites": [["Fe", "2i", 0, 0.2903, 0], ["Rh", "1g", 0.5, 0, 0.5], ["Ac", "1h", 0.5, 0.5, 0.5], ["O", "2m", 0.1166, 0, 0.6095], ["O", "2n", 0.108, 0.5, 0.7938], ["O", "4o", 0.3444, 0.1996, 0.237]], "relaxed_in": "r²SCAN+U (U = 2.5 eV on Fe)", "starting_structure": "a calculated one from the Alexandria database"}, "values": {"is_altermagnet": false, "largest_spin_moment_within_a_sphere_μB": 3.68}, "ground_state": {"method": "r²SCAN+U", "program": "dft", "energy_above_hull_meV_per_atom": 185, "magnetic_order": "antiferromagnetic"}, "notes_on_the_results": {"notes": ["It isn't an altermagnet, since a translation takes one spin's atoms to the other's, which makes the two spins' bands the same at every k-point. None of the orders that were searched is one.", "The remaining notes are on the crystal's structure and ground state.", "The crystal's relaxation began in space group P-1 with 12 atoms in the primitive cell, and ended within 0.03 Å of the higher symmetry of space group P2/m.", "The crystal has moments on Rh, which has no U, and in our tests on such compounds so narrow a gap in r²SCAN+U was typically a seventh of HSE06's."]}}